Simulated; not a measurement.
{"formula": "GeSi7", "space_group": "P-43m", "property": "point defect", "of": {"defect": "B on Ge's site"}, "method": {"name": "HSE06 supercell at one k-point, with the atoms held where r²SCAN left them after a search in PBEsol, and corrected for its size", "program": "VASP 6.6.1, with our DFT code for the band gap and the permittivities, and pydefect 0.10.1 for the correction", "known_error": "Only two deep acceptors' levels were checked, which were 0.06 and 0.13 eV deeper than measured."}, "notes": ["Charges from +1 to −1 were calculated, in a supercell of 48 atoms whose images lie 9.5 Å apart. There, at one mean-value k-point, away from Γ, VASP relaxed eight defect structures with PBEsol, and then, with r²SCAN, the best at each charge that the defect held. A relaxation stops, often at its first step in the second functional, once it is predicted to gain under 4 meV more in the first or 8 meV in the second, and that gain is counted. One that runs out of steps may have up to 50 meV left. The size correction (after Kumagai and Oba) uses a static permittivity of 12.0.", "Only the nearest neighbours are listed, so longer bonds may be left out.", "A shallow level's depth isn't the hybrid's own, since the model takes its mass and permittivity from the study in r²SCAN."], "caution": "Some of these results are doubtful; see the notes after them.", "values": {"host_band_gap_eV": 0.97, "stable_charges": [0, -1], "transition_levels": [{"charges": "0/-1", "above_valence_band_eV": 0.05, "below_conduction_band_eV": 0.92, "kind": "shallow acceptor"}]}, "structure": {"cell": {"a": 5.469}, "sites": [["Ge", "1a", 0, 0, 0], ["Si", "3c", 0, 0.5, 0.5], ["Si", "4e", 0.2525, 0.2525, 0.2525]], "relaxed_in": "r²SCAN", "starting_structure": "a calculated one from the Materials Project"}, "ground_state": {"method": "r²SCAN", "program": "our DFT code", "energy_above_hull_meV_per_atom": 4, "magnetic_order": "none"}, "notes_on_the_results": {"notes": ["VASP then ran HSE06 on two of the defect's structures and on the perfect cell, with the atoms held. Those are the states that were stable in r²SCAN or might become so, and the hybrid hasn't tested any other charge. The valence-band top is the perfect cell's highest level, moved by r²SCAN's step from its k-point to the true top, and the gap of 1.0 eV is HSE06's by our DFT code.", "As the Fermi level rises through the gap, the defect's charge goes from 0 to −1. (0/−1) is shallow: no deeper state of its hole was found, and a hydrogen-like model with a calculated band mass of 0.5 free-electron masses binds it by roughly 0.047 eV. No positive state was found to be stable in the gap.", "Counting from the valence-band top, the study from r²SCAN's energies, in the same gap, has (0/−1) shallow, about 0.047 eV from the valence-band top by a hydrogen-like model.", "At a charge of −1, it has 4 Si at 2.07 Å, where Ge had 4 Si at 2.39 Å.", "In HSE06 some of the charge is in a band at a charge of 0, so that state is left out.", "These further numbers aren't settled. A state at a charge of 0 isn't counted, since some of the charge is in a band. If it is counted, then by HSE06's own states, at 0 and −1, (0/−1) lies 0.41 eV inside the valence band. The energy of so spread a hole depends on the cell. At its one k-point, the perfect crystal's highest filled level lies 0.79 eV below the valence-band top, and the hole gains up to 0.13 eV by exchange with itself.", "The remaining notes are on the crystal's structure and ground state.", "At its size, the gap in r²SCAN is typically 20 to 40% too narrow, by our tests, and can be under half the real one."]}, "run_times": {"this_property": ["Our DFT code, r²SCAN single point (8 atoms, 54 k-points): 7 s on 4 vCPUs (Intel Xeon Platinum 8259CL).", "Our DFT code, HSE06 single point with band energies (8 atoms, 5×5×5 k-mesh, bands at 1 k-point): 12 s on 16 vCPUs (AMD EPYC).", "Our DFT code, r²SCAN single point with band energies (8 atoms, 108 k-points, bands at 4 k-points): 5 s on 4 vCPUs (AMD EPYC).", "Our DFT code, r²SCAN DFPT Γ-point phonons, permittivity and Born charges with their ground state (8 atoms, 256 k-points, further k-points of its own for the field's response): 77 s on 4 vCPUs (Intel Xeon 6975P-C).", "pydefect, finite-size charge corrections, 8 runs: 2 to 3 s each on 4 vCPUs (AMD EPYC), summing to 18 s.", "Its runs, timed or not, include those on the perfect crystal, and the semilocal search for the defect's structures."]}}